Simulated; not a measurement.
{"material": "Cr on InAlAs₂(001)", "family": "semiconductors under one contact", "design": {"semiconductor": "InAlAs2", "face": "(001)", "contact": "Cr"}, "name": "Cr on InAlAs₂(001)", "semiconductor": "InAlAs2", "semiconductor_face": "(001)", "contact": "Cr", "contact_structure": "bcc", "contact_space_group": "Im-3m", "spin": "none, so any magnetic order is left out", "terminating_element": null, "segregated_element": null, "method": "Periodic cells of alternating semiconductor and contact, each with two interfaces and its own orientation of the contact, which takes the strain. The learned potential PET-MAD chose each cell's endings and arrangement. Our DFT code then relaxed all but the semiconductor's middle in r²SCAN (PAW, 480 eV). A barrier joins r²SCAN's Fermi level to the bulk's HSE06 band edges through the electrostatic potential in that middle, with spin–orbit coupling in the valence edge. It and the interface energy are means of the cell's two interfaces. The interface energy is against the bulk semiconductor and the strained contact, whose strain energy is the learned potential's, at the chemical potentials given, which are in the middle of any range that is left free, and against the pure element for any added atoms. That with no reservoir has each cell at the potentials that favour it least, of those that the two crystals allow with the difference between the two mixed elements held as given. A relaxation has settled once its forces are under 0.12 eV/Å and the next step promises under 0.03 eV, or once they are under 0.35 eV/Å and two steps have gained under 0.03 eV.", "check_against_measurements": {"summary": "The calculated electron barriers were compared with 84 published values, for cleanly laid metals and a few silicides on 16 semiconductors, and their difference between two semiconductors under one contact was 0.42 eV off (root mean square), or 0.38 eV without two partly finished cases. Diamond, SiC, GaN and ZnO were then set aside, as their barriers had been 0.6 to 1.2 eV off in separate checks of changing the contact, and on the other eleven it was 0.30 eV off, against 0.58 eV for predicting none, with barriers that were 0.16 eV too low on average, and nearly 0.4 eV on ZnS, ZnTe and CdTe. The difference between two contacts on one III–V crystal was worse than predicting none, and so was that between two nitrides or other such compounds on Si or Ge. On Ge, counting a later comparison, six of the seven contacts that were calculated under 0.35 eV measure 0.49 to 0.60. The ordered alloys, InAs, GaSb, AlSb, AlP, BP, BAs, BeTe, CdSe, the polar faces of CdS, compound contacts on any of these but Si and Ge, hole barriers, interface energies and the effect of changing the face are unchecked.", "properties": {"electron barrier": {"bar": "missed, with an error in a change of 0.42 eV, against a bar of 0.40 and 1.50 for predicting no change, once two partly finished cases are counted", "least_change_taken_as_resolved": "0.45 eV"}}, "failed": {"a barrier's change between two contacts on one III–V crystal": "an error in a change of 0.22 eV, against a bar of 0.40 and 0.17 for predicting no change", "a barrier's change between two nitrides or other such compounds on Si or Ge": "an error in a change of 0.36 eV, against a bar of 0.40 and 0.26 for predicting no change"}}, "notes": ["arsenic's chemical potential is against its layers as r²SCAN relaxed them, which lie much further apart than in grey arsenic", "every interface is clean and at 0 K; the search lets the outer 3 to 4 Å of each crystal mix, which for a reactive metal can take up most or all of the contact, as that may be only 11 Å thick", "the search is short and can miss the lowest arrangement, and the barriers have no image lowering or band bending", "the k-mesh is shifted to leave out the zone's centre, so states at a band's very edge aren't sampled; a negative barrier means that the Fermi level lies in the band, and its size is rough", "VASP supplied the band edges' small steps from the k-mesh to the true extrema, and the spin–orbit shift", "the two mixed elements' chemical potentials differ as the energies of formation of InAs and AlAs do, or as nearly as the contact allows", "InAlAs₂ is an ordered crystal, which stands for the alloy with equal parts"], "caution": "Some of these results are doubtful; see the notes after them.", "electron_barrier_eV": 0.63, "hole_barrier_eV": 0.73, "hse06_band_gap_eV": 1.36, "interface_energy_J_per_m2": 1.65, "interface_energy_with_no_reservoir_J_per_m2": 1.84, "values_are": "means over the cells", "cells_without_a_result": 0, "barrier_standard_error_eV": 0.09, "barrier_standard_error_is": "from these cells' scatter", "chemical_potentials_against_the_elements_eV": {"In": -0.37, "Al": -0.85, "As": -0.37, "Cr": 0.0}, "cells": [{"contact_face": "(110)", "contact_strains_percent": [1.6, 0.1], "area_angstrom2": 103.6, "formula": "Al24As54Cr123In24", "electron_barrier_eV": 0.9, "hole_barrier_eV": 0.46, "interface_energy_J_per_m2": 1.72, "k_mesh": [4, 2, 1], "largest_force_eV_per_angstrom": 0.084, "relaxation_settled": true, "thickest_mixed_layer_angstrom": 0.1, "contact_atoms": 123, "contact_atoms_over_3.6_angstrom_from_the_semiconductors": 79, "structure_from_the_learned_potential": {"lattice_angstrom": [[4.156, 8.311, 0.0], [-8.311, 8.311, 0.0], [0.29, -2.367, 38.224]], "species": ["Cr", "Cr", "Cr", "Cr", "Cr", "Cr", "Cr", "Cr", "Cr", "Cr", "Cr", "Cr", "Cr", "Cr", "Cr", "Cr", "Cr", "Cr", "Cr", "Cr", "Cr", "Cr", "Cr", "Cr", "Cr", "Cr", "Cr", "Cr", "Cr", "Cr", "Cr", "Cr", "As", "Cr", "As", "As", "As", "As", "As", "In", "In", "In", "In", "In", "As", "As", "As", "As", "As", "In", "Al", "Al", "Al", "Al", "Al", "Al", "As", "As", "As", "As", "As", "As", "As", "In", "In", "In", "In", "In", "In", "As", "As", "As", "As", "As", "As", "Al", "Al", "Al", "Al", "Al", "Al", "As", "As", "As", "As", "As", "As", "In", "In", "In", "In", "In", "In", "As", "As", "As", "As", "As", "As", "Al", "Al", "Al", "Al", "Al", "Al", "As", "As", "As", "As", "As", "As", "In", "In", "In", "In", "In", "In", "As", "As", "As", "As", "As", "As", "Al", "Al", "Al", "Al", "Al", "Al", "As", "As", "As", "As", "As", "As", "Cr", "Cr", "Cr", "Cr", "Cr", "Cr", "Cr", "Cr", "Cr", "Cr", "Cr", "Cr", "Cr", "Cr", "Cr", "Cr", "Cr", "Cr", "Cr", "Cr", "Cr", "Cr", "Cr", "Cr", "Cr", "Cr", "Cr", "Cr", "Cr", "Cr", "Cr", "Cr", "Cr", "Cr", "Cr", "Cr", "Cr", "Cr", "Cr", "Cr", "Cr", "Cr", "Cr", "Cr", "Cr", "Cr", "Cr", "Cr", "Cr", "Cr", "Cr", "Cr", "Cr", "Cr", "Cr", "Cr", "Cr", "Cr", "Cr", "Cr", "Cr", "Cr", "Cr", "Cr", "Cr", "Cr", "Cr", "Cr", "Cr", "Cr", "Cr", "Cr", "Cr", "Cr", "Cr", "Cr", "Cr", "Cr", "Cr", "Cr", "Cr", "Cr", "Cr", "Cr", "Cr", "Cr", "Cr", "Cr", "Cr", "Cr"], "cartesian_positions_angstrom": [[0.069, 1.332, -14.871], [-5.243, 5.956, -14.915], [-4.33, 10.565, -14.888], [0.271, 8.767, -14.868], [-0.372, 11.504, -14.886], [-2.706, 12.432, -14.891], [-5.048, 13.37, -14.865], [-0.613, 4.119, -14.841], [-2.236, 2.288, -14.854], [-1.29, 6.928, -14.891], [1.703, 3.211, -14.836], [-2.966, 5.033, -14.884], [-5.921, 8.738, -14.861], [0.999, 5.952, -14.844], [-2.016, 9.683, -14.85], [2.601, 7.818, -14.818], [-3.404, 15.186, -14.843], [-3.612, 7.815, -14.83], [2.315, 9.213, -12.902], [-6.347, 10.15, -12.923], [-0.29, 2.702, -12.914], [-2.337, 11.003, -12.986], [-3.231, 6.458, -12.966], [-3.031, 13.845, -12.945], [-0.048, 10.181, -12.834], [-1.064, 5.563, -12.97], [-2.534, 3.6, -12.879], [-5.575, 7.19, -12.933], [-7.804, 8.311, -12.853], [-3.91, 9.232, -12.849], [2.99, 6.346, -12.824], [1.292, 4.646, -12.705], [0.586, 7.399, -12.783], [-1.799, 8.285, -12.746], [-0.694, 12.864, -12.7], [-4.63, 11.982, -12.748], [-5.75, 8.69, -11.125], [-0.797, 4.242, -11.08], [3.268, 8.049, -10.99], [1.861, 10.336, -10.319], [-2.157, 9.936, -10.416], [-2.007, 6.805, -10.317], [-6.339, 6.096, -10.3], [2.141, 5.76, -10.06], [-4.129, 6.205, -8.759], [-4.168, 10.444, -8.678], [0.008, 6.334, -8.581], [-4.088, 14.446, -8.448], [-0.152, 10.383, -8.647], [-6.461, 11.07, -10.111], [0.028, 12.498, -7.327], [-4.195, 8.303, -7.364], [-4.064, 12.38, -7.163], [0.01, 0.006, -7.241], [-0.055, 4.204, -7.244], [0.007, 8.361, -7.212], [-0.166, 2.101, -8.536], [-1.99, 12.46, -5.875], [-6.216, 8.308, -5.918], [-6.232, 12.46, -5.92], [2.087, 8.319, -5.889], [-2.107, 4.163, -5.896], [-2.122, 8.314, -5.935], [-2.078, 10.389, -4.298], [-6.233, 6.233, -4.298], [-6.233, 10.389, -4.298], [2.078, 6.233, -4.298], [2.078, 10.389, -4.298], [-2.078, 6.233, -4.298], [0.0, 10.389, -2.695], [-4.156, 6.233, -2.695], [-4.156, 10.389, -2.695], [-4.156, 14.545, -2.695], [0.0, 2.078, -2.695], [0.0, 6.233, -2.695], [0.0, 12.467, -1.348], [-4.156, 8.311, -1.348], [-4.156, 12.467, -1.348], [0.0, 0.0, -1.348], [0.0, 4.156, -1.348], [0.0, 8.311, -1.348], [-2.078, 12.467, 0.0], [-6.233, 8.311, 0.0], [-6.233, 12.467, 0.0], [2.078, 8.311, 0.0], [-2.078, 4.156, 0.0], [-2.078, 8.311, 0.0], [-2.078, 10.389, 1.603], [-6.233, 6.233, 1.603], [-6.233, 10.389, 1.603], [2.078, 6.233, 1.603], [2.078, 10.389, 1.603], [-2.078, 6.233, 1.603], [0.0, 10.389, 3.206], [-4.156, 6.233, 3.206], [-4.156, 10.389, 3.206], [-4.156, 14.545, 3.206], [0.0, 2.078, 3.206], [0.0, 6.233, 3.206], [0.0, 12.467, 4.554], [-4.156, 8.311, 4.554], [-4.156, 12.467, 4.554], [0.0, 0.0, 4.554], [0.0, 4.156, 4.554], [0.0, 8.311, 4.554], [-2.066, 12.459, 5.928], [-6.222, 8.228, 5.882], [-6.213, 12.42, 5.892], [2.06, 8.397, 5.874], [-2.109, 4.191, 5.915], [-2.074, 8.308, 5.917], [1.993, 6.279, 7.369], [-6.283, 10.291, 7.473], [-2.064, 10.38, 7.546], [2.05, 10.448, 7.565], [-6.123, 6.205, 7.583], [-2.096, 6.252, 7.575], [-4.215, 14.438, 8.957], [0.047, 6.391, 9.046], [-0.02, 1.812, 9.061], [-4.148, 10.078, 9.102], [-0.057, 10.718, 9.254], [-4.136, 6.315, 9.336], [0.078, 4.1, 9.748], [-4.386, 12.262, 10.033], [-4.171, 4.37, 10.878], [-4.072, 8.262, 10.942], [-3.91, 15.326, 11.222], [-0.116, 9.417, 11.283], [-6.524, 9.118, 11.412], [-1.594, 7.279, 11.413], [1.88, 3.974, 11.472], [2.162, 8.25, 11.478], [-1.617, 4.174, 11.534], [-2.618, 12.865, 11.584], [-0.009, 0.398, 13.277], [0.245, 7.731, 13.281], [-6.72, 10.553, 13.297], [-2.103, 8.774, 13.292], [-3.684, 6.826, 13.33], [-4.937, 12.373, 13.343], [-1.33, 5.912, 13.334], [-5.956, 7.681, 13.338], [-4.361, 9.583, 13.341], [-3.106, 4.062, 13.343], [-1.036, 13.286, 13.347], [2.573, 6.795, 13.357], [1.828, 9.678, 13.378], [0.92, 5.02, 13.404], [-3.417, 14.233, 13.433], [-0.668, 3.107, 13.446], [-2.776, 11.387, 13.462], [-0.464, 10.566, 13.484], [-4.02, 8.22, 15.295], [0.581, 6.39, 15.308], [2.204, 8.219, 15.303], [-0.313, 1.736, 15.316], [-6.344, 9.132, 15.308], [-0.124, 9.144, 15.317], [-1.712, 7.303, 15.32], [-4.753, 10.983, 15.327], [-3.79, 15.618, 15.331], [-3.312, 5.468, 15.337], [1.312, 3.625, 15.337], [-5.396, 13.749, 15.345], [-1.046, 4.503, 15.346], [-5.624, 6.376, 15.356], [-3.069, 12.843, 15.368], [-2.436, 10.048, 15.384], [-0.79, 11.914, 15.387], [-2.633, 2.689, 15.391], [-3.447, 14.221, 17.358], [0.012, 0.369, 17.332], [1.863, 9.6, 17.344], [-6.685, 10.526, 17.348], [-0.663, 3.142, 17.352], [-2.98, 4.061, 17.358], [-1.131, 13.304, 17.353], [-5.063, 12.379, 17.342], [0.938, 4.988, 17.341], [-1.363, 5.914, 17.352], [-3.671, 6.835, 17.35], [-5.983, 7.759, 17.341], [2.551, 6.834, 17.343], [0.249, 7.755, 17.337], [-2.071, 8.679, 17.34], [-4.391, 9.602, 17.35], [-0.45, 10.524, 17.37], [-2.769, 11.443, 17.359], [-3.797, 15.606, 19.347], [-0.33, 1.753, 19.35], [-2.634, 2.677, 19.354], [1.289, 3.602, 19.359], [-1.015, 4.528, 19.355], [-3.333, 5.447, 19.353], [-5.643, 6.374, 19.356], [-5.412, 13.763, 19.354], [0.592, 6.371, 19.353], [-1.713, 7.296, 19.354], [-4.03, 8.218, 19.35], [-6.343, 9.14, 19.352], [2.208, 8.218, 19.354], [-0.099, 9.143, 19.347], [-2.421, 10.062, 19.353], [-4.731, 10.988, 19.357], [-0.796, 11.912, 19.356], [-3.105, 12.836, 19.359], [0.019, 0.37, 21.365], [-0.678, 3.141, 21.359], [-2.975, 4.065, 21.343], [0.952, 4.993, 21.362], [-1.378, 5.906, 21.362], [-3.678, 6.84, 21.364], [-5.998, 7.756, 21.347], [2.552, 6.832, 21.355], [0.244, 7.761, 21.374], [-2.066, 8.68, 21.344], [-4.383, 9.607, 21.363], [-6.692, 10.53, 21.372], [1.874, 9.605, 21.357], [-0.457, 10.525, 21.346], [-2.773, 11.448, 21.349], [-5.068, 12.373, 21.371], [-1.14, 13.292, 21.367], [-3.46, 14.222, 21.378]]}, "structure_relaxed_in_r2scan": {"lattice_angstrom": [[4.156, 8.311, 0.0], [-8.311, 8.311, 0.0], [0.283, -2.362, 38.122]], "species": ["Cr", "Cr", "Cr", "Cr", "Cr", "Cr", "Cr", "Cr", "Cr", "Cr", "Cr", "Cr", "Cr", "Cr", "Cr", "Cr", "Cr", "Cr", "Cr", "Cr", "Cr", "Cr", "Cr", "Cr", "Cr", "Cr", "Cr", "Cr", "Cr", "Cr", "Cr", "Cr", "As", "Cr", "As", "As", "As", "As", "As", "In", "In", "In", "In", "In", "As", "As", "As", "As", "As", "In", "Al", "Al", "Al", "Al", "Al", "Al", "As", "As", "As", "As", "As", "As", "As", "In", "In", "In", "In", "In", "In", "As", "As", "As", "As", "As", "As", "Al", "Al", "Al", "Al", "Al", "Al", "As", "As", "As", "As", "As", "As", "In", "In", "In", "In", "In", "In", "As", "As", "As", "As", "As", "As", "Al", "Al", "Al", "Al", "Al", "Al", "As", "As", "As", "As", "As", "As", "In", "In", "In", "In", "In", "In", "As", "As", "As", "As", "As", "As", "Al", "Al", "Al", "Al", "Al", "Al", "As", "As", "As", "As", "As", "As", "Cr", "Cr", "Cr", "Cr", "Cr", "Cr", "Cr", "Cr", "Cr", "Cr", "Cr", "Cr", "Cr", "Cr", "Cr", "Cr", "Cr", "Cr", "Cr", "Cr", "Cr", "Cr", "Cr", "Cr", "Cr", "Cr", "Cr", "Cr", "Cr", "Cr", "Cr", "Cr", "Cr", "Cr", "Cr", "Cr", "Cr", "Cr", "Cr", "Cr", "Cr", "Cr", "Cr", "Cr", "Cr", "Cr", "Cr", "Cr", "Cr", "Cr", "Cr", "Cr", "Cr", "Cr", "Cr", "Cr", "Cr", "Cr", "Cr", "Cr", "Cr", "Cr", "Cr", "Cr", "Cr", "Cr", "Cr", "Cr", "Cr", "Cr", "Cr", "Cr", "Cr", "Cr", "Cr", "Cr", "Cr", "Cr", "Cr", "Cr", "Cr", "Cr", "Cr", "Cr", "Cr", "Cr", "Cr", "Cr", "Cr", "Cr"], "cartesian_positions_angstrom": [[0.084, 1.327, -14.842], [-5.242, 5.948, -14.892], [-4.302, 10.533, -14.859], [0.282, 8.788, -14.845], [-0.36, 11.488, -14.846], [-2.695, 12.423, -14.841], [-5.023, 13.369, -14.84], [-0.59, 4.111, -14.806], [-2.215, 2.293, -14.824], [-1.271, 6.923, -14.848], [1.712, 3.215, -14.788], [-2.948, 5.022, -14.836], [-5.9, 8.73, -14.84], [1.006, 5.95, -14.826], [-2.013, 9.667, -14.824], [2.607, 7.812, -14.786], [-3.389, 15.19, -14.815], [-3.604, 7.8, -14.81], [2.324, 9.214, -12.893], [-6.311, 10.126, -12.907], [-0.268, 2.675, -12.886], [-2.322, 10.992, -12.978], [-3.25, 6.458, -12.964], [-3.012, 13.843, -12.922], [-0.046, 10.159, -12.868], [-1.015, 5.587, -12.954], [-2.515, 3.613, -12.874], [-5.566, 7.189, -12.915], [-7.79, 8.3, -12.858], [-3.905, 9.216, -12.823], [2.996, 6.35, -12.811], [1.346, 4.58, -12.664], [0.605, 7.424, -12.794], [-1.792, 8.252, -12.746], [-0.678, 12.851, -12.722], [-4.618, 11.968, -12.774], [-5.662, 8.672, -11.083], [-0.735, 4.238, -11.083], [3.304, 8.063, -10.977], [1.815, 10.343, -10.355], [-2.128, 9.947, -10.426], [-2.03, 6.771, -10.338], [-6.377, 6.092, -10.268], [2.109, 5.775, -10.082], [-4.146, 6.196, -8.759], [-4.171, 10.444, -8.699], [-0.02, 6.33, -8.585], [-4.126, 14.451, -8.442], [-0.157, 10.377, -8.638], [-6.484, 11.068, -10.129], [0.014, 12.49, -7.316], [-4.199, 8.305, -7.368], [-4.082, 12.379, -7.168], [0.01, 0.012, -7.237], [-0.07, 4.2, -7.248], [0.002, 8.354, -7.211], [-0.202, 2.1, -8.56], [-2.008, 12.462, -5.875], [-6.216, 8.309, -5.917], [-6.247, 12.46, -5.923], [2.085, 8.32, -5.889], [-2.116, 4.162, -5.893], [-2.128, 8.316, -5.934], [-2.078, 10.389, -4.298], [-6.233, 6.233, -4.298], [-6.233, 10.389, -4.298], [2.078, 6.233, -4.298], [2.078, 10.389, -4.298], [-2.078, 6.233, -4.298], [0.0, 10.389, -2.695], [-4.156, 6.233, -2.695], [-4.156, 10.389, -2.695], [-4.156, 14.545, -2.695], [0.0, 2.078, -2.695], [0.0, 6.233, -2.695], [0.0, 12.467, -1.348], [-4.156, 8.311, -1.348], [-4.156, 12.467, -1.348], [0.0, 0.0, -1.348], [0.0, 4.156, -1.348], [0.0, 8.311, -1.348], [-2.078, 12.467, 0.0], [-6.233, 8.311, 0.0], [-6.233, 12.467, 0.0], [2.078, 8.311, 0.0], [-2.078, 4.156, 0.0], [-2.078, 8.311, 0.0], [-2.078, 10.389, 1.603], [-6.233, 6.233, 1.603], [-6.233, 10.389, 1.603], [2.078, 6.233, 1.603], [2.078, 10.389, 1.603], [-2.078, 6.233, 1.603], [0.0, 10.389, 3.206], [-4.156, 6.233, 3.206], [-4.156, 10.389, 3.206], [-4.156, 14.545, 3.206], [0.0, 2.078, 3.206], [0.0, 6.233, 3.206], [0.0, 12.467, 4.554], [-4.156, 8.311, 4.554], [-4.156, 12.467, 4.554], [0.0, 0.0, 4.554], [0.0, 4.156, 4.554], [0.0, 8.311, 4.554], [-2.07, 12.456, 5.935], [-6.225, 8.227, 5.894], [-6.215, 12.416, 5.893], [2.062, 8.396, 5.876], [-2.107, 4.196, 5.919], [-2.076, 8.31, 5.924], [1.987, 6.271, 7.362], [-6.296, 10.294, 7.477], [-2.065, 10.377, 7.556], [2.045, 10.447, 7.557], [-6.147, 6.195, 7.593], [-2.083, 6.254, 7.581], [-4.234, 14.437, 8.983], [0.054, 6.418, 9.066], [-0.031, 1.83, 9.075], [-4.165, 10.06, 9.114], [-0.055, 10.718, 9.259], [-4.142, 6.306, 9.337], [0.067, 4.124, 9.733], [-4.365, 12.243, 10.053], [-4.161, 4.358, 10.907], [-4.123, 8.243, 10.938], [-3.92, 15.299, 11.262], [-0.136, 9.41, 11.284], [-6.605, 9.132, 11.409], [-1.592, 7.289, 11.45], [1.881, 3.938, 11.473], [2.148, 8.229, 11.486], [-1.611, 4.198, 11.549], [-2.61, 12.9, 11.597], [-0.014, 0.392, 13.298], [0.255, 7.744, 13.306], [-6.71, 10.552, 13.34], [-2.105, 8.784, 13.341], [-3.695, 6.85, 13.342], [-4.958, 12.377, 13.35], [-1.314, 5.924, 13.385], [-5.932, 7.7, 13.343], [-4.341, 9.612, 13.353], [-3.086, 4.051, 13.376], [-1.032, 13.293, 13.375], [2.569, 6.8, 13.385], [1.836, 9.692, 13.38], [0.941, 5.015, 13.411], [-3.416, 14.23, 13.468], [-0.672, 3.113, 13.444], [-2.786, 11.382, 13.466], [-0.456, 10.571, 13.489], [-4.023, 8.22, 15.296], [0.591, 6.395, 15.321], [2.21, 8.221, 15.31], [-0.31, 1.741, 15.321], [-6.332, 9.133, 15.314], [-0.104, 9.153, 15.321], [-1.708, 7.307, 15.336], [-4.734, 10.984, 15.326], [-3.784, 15.625, 15.336], [-3.306, 5.47, 15.335], [1.31, 3.628, 15.326], [-5.398, 13.752, 15.345], [-1.029, 4.511, 15.349], [-5.622, 6.373, 15.348], [-3.081, 12.838, 15.38], [-2.426, 10.057, 15.38], [-0.801, 11.928, 15.383], [-2.63, 2.692, 15.375], [-3.439, 14.231, 17.333], [0.015, 0.371, 17.306], [1.872, 9.606, 17.326], [-6.675, 10.53, 17.324], [-0.656, 3.146, 17.331], [-2.978, 4.066, 17.341], [-1.128, 13.312, 17.338], [-5.064, 12.385, 17.33], [0.943, 4.988, 17.324], [-1.361, 5.917, 17.324], [-3.669, 6.838, 17.334], [-5.977, 7.765, 17.322], [2.558, 6.843, 17.323], [0.258, 7.76, 17.316], [-2.064, 8.682, 17.32], [-4.381, 9.607, 17.331], [-0.448, 10.532, 17.345], [-2.766, 11.447, 17.347], [-3.79, 15.61, 19.312], [-0.322, 1.759, 19.317], [-2.627, 2.681, 19.307], [1.292, 3.608, 19.324], [-1.011, 4.527, 19.314], [-3.326, 5.446, 19.314], [-5.642, 6.382, 19.318], [-5.403, 13.767, 19.31], [0.597, 6.372, 19.306], [-1.706, 7.301, 19.316], [-4.019, 8.219, 19.313], [-6.339, 9.146, 19.31], [2.214, 8.223, 19.322], [-0.093, 9.147, 19.308], [-2.416, 10.068, 19.311], [-4.729, 10.989, 19.323], [-0.791, 11.915, 19.316], [-3.099, 12.84, 19.327], [0.035, 0.377, 21.314], [-0.676, 3.141, 21.301], [-2.972, 4.068, 21.287], [0.958, 4.992, 21.292], [-1.372, 5.904, 21.295], [-3.676, 6.843, 21.297], [-5.986, 7.762, 21.293], [2.555, 6.827, 21.3], [0.25, 7.758, 21.303], [-2.052, 8.675, 21.289], [-4.378, 9.61, 21.3], [-6.688, 10.533, 21.315], [1.878, 9.604, 21.306], [-0.447, 10.519, 21.279], [-2.767, 11.453, 21.284], [-5.057, 12.376, 21.308], [-1.134, 13.291, 21.304], [-3.454, 14.226, 21.321]]}}, {"contact_face": "(310)", "contact_strains_percent": [3.9, -1.5], "area_angstrom2": 51.8, "formula": "Al11As25Cr56In12", "electron_barrier_eV": 0.56, "hole_barrier_eV": 0.8, "interface_energy_J_per_m2": 1.55, "rough_electron_barriers_at_the_semiconductors_upper_and_lower_faces_from_the_field_in_its_middle_eV": [0.45, 0.67], "k_mesh": [6, 4, 1], "largest_force_eV_per_angstrom": 0.091, "relaxation_settled": true, "thickest_mixed_layer_angstrom": 0.0, "contact_atoms": 56, "contact_atoms_over_3.6_angstrom_from_the_semiconductors": 32, "structure_from_the_learned_potential": {"lattice_angstrom": [[4.156, 4.156, 0.0], [-8.311, 4.156, 0.0], [-3.408, -0.869, 35.71]], "species": ["Cr", "Cr", "Cr", "Cr", "Cr", "Cr", "Cr", "Cr", "Cr", "Cr", "Cr", "Cr", "Cr", "Cr", "Cr", "Cr", "As", "As", "As", "As", "In", "In", "In", "As", "As", "As", "Al", "Al", "Al", "As", "As", "As", "In", "In", "In", "As", "As", "As", "Al", "Al", "Al", "As", "As", "As", "In", "In", "In", "As", "As", "As", "Al", "Al", "Al", "As", "As", "As", "In", "In", "In", "As", "Al", "Al", "As", "As", "Cr", "Cr", "Cr", "Cr", "Cr", "Cr", "Cr", "Cr", "Cr", "Cr", "Cr", "Cr", "Cr", "Cr", "Cr", "Cr", "Cr", "Cr", "Cr", "Cr", "Cr", "Cr", "Cr", "Cr", "Cr", "Cr", "Cr", "Cr", "Cr", "Cr", "Cr", "Cr", "Cr", "Cr", "Cr", "Cr", "Cr", "Cr", "Cr", "Cr"], "cartesian_positions_angstrom": [[-4.103, 3.358, -15.934], [0.05, 1.273, -15.939], [-2.032, 5.444, -15.916], [2.123, 3.359, -15.931], [-4.316, 5.624, -14.999], [-0.148, 3.561, -14.98], [-2.216, 1.469, -14.974], [-6.382, 3.556, -14.962], [-2.435, 3.824, -14.174], [1.701, 1.718, -14.182], [-0.388, 5.848, -14.163], [3.777, 3.757, -14.147], [-4.718, 3.928, -13.284], [-0.529, 1.851, -13.302], [-2.564, 6.003, -13.16], [1.576, 3.942, -13.24], [-2.919, 2.241, -12.424], [-4.946, 6.216, -12.384], [-0.78, 4.18, -12.372], [-7.079, 4.269, -12.356], [-2.103, 6.137, -10.437], [2.175, 2.739, -9.997], [-2.112, 1.4, -9.997], [0.027, 2.085, -8.623], [-0.105, 6.24, -8.649], [-4.036, 6.251, -8.577], [-4.157, 4.158, -7.275], [0.062, 0.014, -7.232], [-0.06, 4.174, -7.261], [-6.199, 4.162, -5.884], [2.073, 4.159, -5.941], [-2.104, 4.145, -5.895], [-2.078, 6.233, -4.298], [-6.233, 6.233, -4.298], [-2.078, 2.078, -4.298], [-4.156, 2.078, -2.695], [-4.156, 6.233, -2.695], [0.0, 2.078, -2.695], [-4.156, 4.156, -1.348], [0.0, 0.0, -1.348], [0.0, 4.156, -1.348], [-6.233, 4.156, 0.0], [2.078, 4.156, 0.0], [-2.078, 4.156, 0.0], [-2.078, 6.233, 1.603], [-6.233, 6.233, 1.603], [-2.078, 2.078, 1.603], [-4.156, 2.078, 3.206], [-4.156, 6.233, 3.206], [0.0, 2.078, 3.206], [-4.156, 4.156, 4.554], [0.0, 0.0, 4.554], [0.0, 4.156, 4.554], [-6.245, 4.127, 5.875], [2.04, 4.337, 5.987], [-2.038, 3.968, 5.913], [1.8, 2.108, 7.328], [-1.932, 6.133, 7.344], [-1.977, 2.127, 7.979], [-4.26, 6.085, 8.732], [-3.108, 4.246, 9.868], [3.085, 4.273, 9.909], [-1.063, 6.49, 9.917], [0.937, 2.362, 9.902], [-1.378, 2.534, 10.723], [-5.517, 4.728, 10.791], [0.672, 4.648, 10.846], [-3.397, 6.775, 10.904], [-1.49, 4.792, 11.706], [0.591, 0.628, 11.709], [-3.596, 2.706, 11.752], [2.604, 2.713, 11.808], [-3.792, 5.011, 12.534], [2.431, 5.008, 12.554], [-1.707, 7.113, 12.591], [0.346, 2.95, 12.594], [-6.084, 5.227, 13.496], [-1.925, 3.135, 13.484], [0.146, 5.222, 13.501], [-4.009, 7.302, 13.532], [-0.061, 1.266, 14.385], [-4.214, 3.348, 14.404], [2.019, 3.352, 14.429], [-2.129, 5.418, 14.393], [-2.339, 1.468, 15.288], [-6.496, 3.549, 15.295], [-0.262, 3.546, 15.298], [-4.409, 5.622, 15.286], [-0.467, 5.831, 16.196], [3.687, 3.756, 16.205], [-2.544, 3.753, 16.193], [1.612, 1.676, 16.2], [-2.744, 6.032, 17.095], [1.408, 3.955, 17.102], [-4.825, 3.956, 17.1], [-0.668, 1.878, 17.092], [-5.034, 6.24, 18.012], [-0.877, 4.164, 18.012], [-7.111, 4.163, 18.004], [-2.956, 2.086, 18.007], [0.998, 2.286, 18.901], [-3.157, 4.369, 18.894], [3.074, 4.365, 18.89], [-1.081, 6.444, 18.89]]}, "structure_relaxed_in_r2scan": {"lattice_angstrom": [[4.156, 4.156, 0.0], [-8.311, 4.156, 0.0], [-3.482, -0.845, 35.634]], "species": ["Cr", "Cr", "Cr", "Cr", "Cr", "Cr", "Cr", "Cr", "Cr", "Cr", "Cr", "Cr", "Cr", "Cr", "Cr", "Cr", "As", "As", "As", "As", "In", "In", "In", "As", "As", "As", "Al", "Al", "Al", "As", "As", "As", "In", "In", "In", "As", "As", "As", "Al", "Al", "Al", "As", "As", "As", "In", "In", "In", "As", "As", "As", "Al", "Al", "Al", "As", "As", "As", "In", "In", "In", "As", "Al", "Al", "As", "As", "Cr", "Cr", "Cr", "Cr", "Cr", "Cr", "Cr", "Cr", "Cr", "Cr", "Cr", "Cr", "Cr", "Cr", "Cr", "Cr", "Cr", "Cr", "Cr", "Cr", "Cr", "Cr", "Cr", "Cr", "Cr", "Cr", "Cr", "Cr", "Cr", "Cr", "Cr", "Cr", "Cr", "Cr", "Cr", "Cr", "Cr", "Cr", "Cr", "Cr"], "cartesian_positions_angstrom": [[-4.035, 3.336, -15.92], [0.113, 1.259, -15.922], [-1.959, 5.427, -15.894], [2.199, 3.337, -15.915], [-4.248, 5.611, -14.963], [-0.076, 3.544, -14.949], [-2.162, 1.449, -14.939], [-6.325, 3.546, -14.934], [-2.389, 3.777, -14.21], [1.757, 1.679, -14.217], [-0.317, 5.848, -14.2], [3.845, 3.746, -14.162], [-4.685, 3.925, -13.28], [-0.48, 1.857, -13.272], [-2.569, 6.026, -13.12], [1.588, 3.946, -13.215], [-2.864, 2.214, -12.432], [-4.93, 6.238, -12.408], [-0.773, 4.203, -12.425], [-7.049, 4.299, -12.333], [-2.156, 6.118, -10.406], [2.122, 2.727, -10.047], [-2.128, 1.381, -9.947], [0.007, 2.093, -8.608], [-0.136, 6.243, -8.638], [-4.106, 6.244, -8.572], [-4.188, 4.157, -7.266], [0.033, 0.012, -7.238], [-0.078, 4.174, -7.25], [-6.228, 4.162, -5.88], [2.056, 4.163, -5.926], [-2.127, 4.146, -5.89], [-2.078, 6.233, -4.298], [-6.233, 6.233, -4.298], [-2.078, 2.078, -4.298], [-4.156, 2.078, -2.695], [-4.156, 6.233, -2.695], [0.0, 2.078, -2.695], [-4.156, 4.156, -1.348], [0.0, 0.0, -1.348], [0.0, 4.156, -1.348], [-6.233, 4.156, 0.0], [2.078, 4.156, 0.0], [-2.078, 4.156, 0.0], [-2.078, 6.233, 1.603], [-6.233, 6.233, 1.603], [-2.078, 2.078, 1.603], [-4.156, 2.078, 3.206], [-4.156, 6.233, 3.206], [0.0, 2.078, 3.206], [-4.156, 4.156, 4.554], [0.0, 0.0, 4.554], [0.0, 4.156, 4.554], [-6.236, 4.134, 5.862], [2.057, 4.336, 5.983], [-2.036, 3.972, 5.902], [1.746, 2.102, 7.34], [-1.942, 6.143, 7.335], [-1.888, 2.173, 7.979], [-4.253, 6.113, 8.718], [-3.104, 4.246, 9.892], [3.091, 4.264, 9.932], [-1.113, 6.505, 9.964], [0.918, 2.31, 9.948], [-1.394, 2.511, 10.736], [-5.548, 4.716, 10.806], [0.67, 4.598, 10.882], [-3.412, 6.743, 10.931], [-1.536, 4.822, 11.762], [0.539, 0.668, 11.769], [-3.648, 2.726, 11.775], [2.556, 2.73, 11.838], [-3.838, 5.045, 12.549], [2.362, 5.029, 12.551], [-1.754, 7.134, 12.578], [0.304, 2.968, 12.587], [-6.128, 5.244, 13.515], [-1.976, 3.164, 13.493], [0.103, 5.25, 13.513], [-4.063, 7.328, 13.534], [-0.109, 1.281, 14.401], [-4.25, 3.37, 14.404], [1.971, 3.366, 14.418], [-2.176, 5.436, 14.388], [-2.372, 1.484, 15.268], [-6.519, 3.561, 15.27], [-0.293, 3.562, 15.273], [-4.444, 5.642, 15.271], [-0.489, 5.844, 16.167], [3.666, 3.771, 16.177], [-2.57, 3.763, 16.16], [1.589, 1.689, 16.169], [-2.766, 6.047, 17.063], [1.386, 3.972, 17.074], [-4.848, 3.973, 17.079], [-0.69, 1.893, 17.07], [-5.051, 6.252, 17.972], [-0.894, 4.177, 17.976], [-7.133, 4.172, 17.966], [-2.973, 2.096, 17.969], [0.995, 2.296, 18.842], [-3.156, 4.377, 18.831], [3.069, 4.371, 18.829], [-1.087, 6.457, 18.828]]}}, {"contact_face": "(110)", "contact_strains_percent": [3.9, -2.1], "area_angstrom2": 69.1, "formula": "Al16As37Cr84In16", "electron_barrier_eV": 0.54, "hole_barrier_eV": 0.82, "interface_energy_J_per_m2": 1.68, "rough_electron_barriers_at_the_semiconductors_upper_and_lower_faces_from_the_field_in_its_middle_eV": [0.7, 0.38], "k_mesh": [4, 4, 1], "largest_force_eV_per_angstrom": 0.04, "relaxation_settled": true, "thickest_mixed_layer_angstrom": 1.9, "contact_atoms": 84, "contact_atoms_over_3.6_angstrom_from_the_semiconductors": 56, "structure_from_the_learned_potential": {"lattice_angstrom": [[8.311, 0.0, 0.0], [0.0, 8.311, 0.0], [2.3, -1.465, 38.686]], "species": ["Cr", "Cr", "Cr", "Cr", "Cr", "Cr", "Cr", "Cr", "Cr", "Cr", "Cr", "Cr", "Cr", "Cr", "Cr", "Cr", "Cr", "Cr", "Cr", "As", "Cr", "Cr", "Cr", "Cr", "As", "Cr", "As", "As", "In", "In", "In", "As", "As", "As", "As", "In", "Al", "Al", "Al", "Al", "As", "As", "As", "As", "In", "In", "In", "In", "As", "As", "As", "As", "Al", "Al", "Al", "Al", "As", "As", "As", "As", "In", "In", "In", "In", "As", "As", "As", "As", "Al", "Al", "Al", "Al", "As", "As", "As", "As", "In", "In", "In", "In", "As", "As", "As", "As", "Al", "Al", "Al", "Al", "As", "As", "As", "As", "As", "Cr", "Cr", "Cr", "Cr", "Cr", "Cr", "Cr", "Cr", "Cr", "Cr", "Cr", "Cr", "Cr", "Cr", "Cr", "Cr", "Cr", "Cr", "Cr", "Cr", "Cr", "Cr", "Cr", "Cr", "Cr", "Cr", "Cr", "Cr", "Cr", "Cr", "Cr", "Cr", "Cr", "Cr", "Cr", "Cr", "Cr", "Cr", "Cr", "Cr", "Cr", "Cr", "Cr", "Cr", "Cr", "Cr", "Cr", "Cr", "Cr", "Cr", "Cr", "Cr", "Cr", "Cr", "Cr", "Cr", "Cr", "Cr", "Cr", "Cr"], "cartesian_positions_angstrom": [[8.458, 3.72, -15.137], [6.364, 2.308, -15.15], [8.452, 0.928, -15.12], [2.209, 2.334, -15.09], [6.403, 5.077, -15.076], [4.29, 3.708, -15.076], [4.292, 0.928, -15.064], [6.371, 7.861, -15.051], [4.305, 6.476, -15.046], [2.216, 7.863, -15.018], [2.214, 5.092, -15.019], [8.446, 6.481, -15.014], [2.289, 1.016, -13.153], [6.33, 1.022, -13.163], [6.328, 3.565, -13.207], [4.269, 2.315, -13.184], [6.342, 6.454, -13.129], [2.24, 6.473, -13.128], [4.375, 5.058, -13.068], [8.495, 2.352, -13.064], [2.333, 3.677, -13.02], [8.427, 7.917, -12.991], [4.312, 7.86, -12.985], [8.454, 5.066, -12.955], [2.008, 7.953, -11.194], [8.379, 6.448, -11.225], [6.378, 7.95, -11.236], [6.385, 4.873, -11.278], [2.692, 5.204, -10.757], [6.19, 2.248, -10.475], [2.205, 2.314, -10.421], [8.344, 2.14, -8.815], [0.401, 6.242, -8.62], [4.2, 2.097, -8.68], [3.748, 6.174, -8.439], [6.206, 6.324, -8.989], [0.066, 0.091, -7.352], [0.061, 4.121, -7.31], [4.087, 8.389, -7.25], [4.143, 4.074, -7.174], [6.248, -0.002, -5.982], [6.279, 4.152, -5.929], [2.053, 0.042, -5.882], [2.067, 4.119, -5.867], [6.233, 6.233, -4.298], [6.233, 2.078, -4.298], [2.078, 6.233, -4.298], [2.078, 2.078, -4.298], [0.0, 6.233, -2.695], [0.0, 2.078, -2.695], [4.156, 6.233, -2.695], [4.156, 2.078, -2.695], [0.0, 0.0, -1.348], [0.0, 4.156, -1.348], [4.156, 8.311, -1.348], [4.156, 4.156, -1.348], [6.233, 0.0, 0.0], [6.233, 4.156, 0.0], [2.078, 0.0, 0.0], [2.078, 4.156, 0.0], [6.233, 6.233, 1.603], [6.233, 2.078, 1.603], [2.078, 6.233, 1.603], [2.078, 2.078, 1.603], [0.0, 6.233, 3.206], [0.0, 2.078, 3.206], [4.156, 6.233, 3.206], [4.156, 2.078, 3.206], [0.0, 0.0, 4.554], [0.0, 4.156, 4.554], [4.156, 8.311, 4.554], [4.156, 4.156, 4.554], [6.238, -0.016, 5.873], [6.236, 4.123, 5.895], [2.066, 0.097, 5.939], [2.078, 4.152, 5.915], [6.456, 6.222, 7.455], [2.022, 6.281, 7.446], [6.155, 2.038, 7.494], [2.012, 2.158, 7.652], [4.252, 6.386, 8.864], [0.103, 5.693, 9.104], [8.131, 1.795, 9.209], [4.162, 2.207, 9.248], [0.065, 7.836, 10.12], [4.331, 4.466, 10.333], [4.26, 8.3, 10.371], [7.46, 2.35, 11.585], [6.393, 8.038, 11.696], [6.384, 4.752, 11.712], [2.186, 7.867, 11.72], [2.388, 4.913, 11.796], [1.788, 2.322, 11.877], [4.476, 7.806, 13.494], [4.475, 4.97, 13.538], [6.566, 6.386, 13.526], [0.354, 4.995, 13.578], [0.347, 7.801, 13.598], [2.458, 6.414, 13.644], [2.465, 0.892, 13.729], [6.64, 0.933, 13.728], [6.613, 3.567, 13.757], [2.493, 3.596, 13.814], [4.542, 2.24, 13.818], [0.332, 2.239, 13.823], [0.341, 6.398, 15.515], [4.524, 6.398, 15.556], [6.568, 7.78, 15.588], [6.567, 5.014, 15.594], [2.453, 7.783, 15.62], [4.531, 0.863, 15.626], [2.456, 5.019, 15.643], [4.538, 3.622, 15.656], [0.371, 0.838, 15.658], [0.367, 3.642, 15.67], [2.44, 2.239, 15.716], [6.605, 2.243, 15.732], [0.354, 5.02, 17.625], [4.524, 5.019, 17.633], [2.434, 6.398, 17.615], [0.357, 7.773, 17.618], [6.597, 6.397, 17.617], [4.519, 7.773, 17.627], [2.447, 0.849, 17.641], [0.369, 2.24, 17.662], [6.594, 0.85, 17.637], [4.518, 2.24, 17.666], [2.448, 3.634, 17.65], [6.596, 3.632, 17.643], [0.362, 6.395, 19.626], [4.516, 6.396, 19.621], [2.438, 7.778, 19.622], [0.364, 0.851, 19.623], [6.595, 7.776, 19.616], [4.516, 0.851, 19.63], [2.444, 2.242, 19.638], [0.363, 3.63, 19.633], [6.595, 2.242, 19.63], [4.523, 3.63, 19.639], [2.441, 5.015, 19.624], [6.595, 5.014, 19.632], [0.35, 7.775, 21.606], [4.527, 7.779, 21.607], [2.445, 0.857, 21.623], [0.354, 2.243, 21.606], [6.586, 0.853, 21.605], [4.53, 2.246, 21.621], [2.45, 3.631, 21.627], [0.369, 5.012, 21.624], [6.595, 3.629, 21.635], [4.514, 5.013, 21.636], [2.446, 6.398, 21.635], [6.589, 6.394, 21.63]]}, "structure_relaxed_in_r2scan": {"lattice_angstrom": [[8.311, 0.0, 0.0], [0.0, 8.311, 0.0], [2.293, -1.47, 38.607]], "species": ["Cr", "Cr", "Cr", "Cr", "Cr", "Cr", "Cr", "Cr", "Cr", "Cr", "Cr", "Cr", "Cr", "Cr", "Cr", "Cr", "Cr", "Cr", "Cr", "As", "Cr", "Cr", "Cr", "Cr", "As", "Cr", "As", "As", "In", "In", "In", "As", "As", "As", "As", "In", "Al", "Al", "Al", "Al", "As", "As", "As", "As", "In", "In", "In", "In", "As", "As", "As", "As", "Al", "Al", "Al", "Al", "As", "As", "As", "As", "In", "In", "In", "In", "As", "As", "As", "As", "Al", "Al", "Al", "Al", "As", "As", "As", "As", "In", "In", "In", "In", "As", "As", "As", "As", "Al", "Al", "Al", "Al", "As", "As", "As", "As", "As", "Cr", "Cr", "Cr", "Cr", "Cr", "Cr", "Cr", "Cr", "Cr", "Cr", "Cr", "Cr", "Cr", "Cr", "Cr", "Cr", "Cr", "Cr", "Cr", "Cr", "Cr", "Cr", "Cr", "Cr", "Cr", "Cr", "Cr", "Cr", "Cr", "Cr", "Cr", "Cr", "Cr", "Cr", "Cr", "Cr", "Cr", "Cr", "Cr", "Cr", "Cr", "Cr", "Cr", "Cr", "Cr", "Cr", "Cr", "Cr", "Cr", "Cr", "Cr", "Cr", "Cr", "Cr", "Cr", "Cr", "Cr", "Cr", "Cr", "Cr"], "cartesian_positions_angstrom": [[8.456, 3.736, -15.119], [6.381, 2.322, -15.119], [8.456, 0.937, -15.124], [2.187, 2.351, -15.06], [6.382, 5.094, -15.08], [4.28, 3.718, -15.047], [4.282, 0.948, -15.039], [6.356, 7.876, -15.061], [4.296, 6.5, -14.978], [2.208, 7.87, -15.025], [2.204, 5.105, -15.017], [8.439, 6.492, -14.977], [2.277, 1.008, -13.119], [6.326, 1.005, -13.165], [6.351, 3.611, -13.226], [4.268, 2.313, -13.178], [6.364, 6.469, -13.121], [2.221, 6.494, -13.11], [4.34, 5.091, -13.072], [8.487, 2.334, -13.062], [2.288, 3.706, -13.018], [8.42, 7.909, -12.984], [4.297, 7.844, -12.989], [8.434, 5.043, -12.958], [1.949, 7.984, -11.178], [8.36, 6.467, -11.196], [6.333, 7.953, -11.231], [6.387, 4.883, -11.276], [2.734, 5.242, -10.794], [6.188, 2.257, -10.506], [2.25, 2.354, -10.495], [8.366, 2.139, -8.865], [0.439, 6.236, -8.587], [4.202, 2.105, -8.696], [3.754, 6.168, -8.446], [6.229, 6.319, -9.0], [0.07, 0.105, -7.369], [0.052, 4.098, -7.326], [4.089, 8.393, -7.261], [4.143, 4.068, -7.179], [6.252, -0.001, -5.979], [6.278, 4.146, -5.92], [2.053, 0.043, -5.883], [2.059, 4.119, -5.866], [6.233, 6.233, -4.298], [6.233, 2.078, -4.298], [2.078, 6.233, -4.298], [2.078, 2.078, -4.298], [0.0, 6.233, -2.695], [0.0, 2.078, -2.695], [4.156, 6.233, -2.695], [4.156, 2.078, -2.695], [0.0, 0.0, -1.348], [0.0, 4.156, -1.348], [4.156, 8.311, -1.348], [4.156, 4.156, -1.348], [6.233, 0.0, 0.0], [6.233, 4.156, 0.0], [2.078, 0.0, 0.0], [2.078, 4.156, 0.0], [6.233, 6.233, 1.603], [6.233, 2.078, 1.603], [2.078, 6.233, 1.603], [2.078, 2.078, 1.603], [0.0, 6.233, 3.206], [0.0, 2.078, 3.206], [4.156, 6.233, 3.206], [4.156, 2.078, 3.206], [0.0, 0.0, 4.554], [0.0, 4.156, 4.554], [4.156, 8.311, 4.554], [4.156, 4.156, 4.554], [6.239, -0.015, 5.874], [6.238, 4.124, 5.901], [2.07, 0.106, 5.941], [2.082, 4.144, 5.916], [6.48, 6.226, 7.463], [2.026, 6.282, 7.446], [6.182, 2.031, 7.506], [2.012, 2.159, 7.675], [4.265, 6.368, 8.854], [0.12, 5.685, 9.108], [8.152, 1.817, 9.248], [4.174, 2.198, 9.251], [0.077, 7.831, 10.128], [4.358, 4.458, 10.358], [4.265, 8.279, 10.379], [7.41, 2.355, 11.626], [6.393, 8.015, 11.7], [6.396, 4.795, 11.71], [2.198, 7.864, 11.738], [2.436, 4.938, 11.8], [1.797, 2.31, 11.88], [4.477, 7.807, 13.546], [4.474, 4.982, 13.54], [6.55, 6.391, 13.574], [0.345, 5.003, 13.614], [0.323, 7.802, 13.618], [2.41, 6.408, 13.668], [2.44, 0.888, 13.764], [6.575, 0.922, 13.725], [6.574, 3.598, 13.76], [2.442, 3.619, 13.818], [4.516, 2.253, 13.748], [0.316, 2.253, 13.812], [0.32, 6.406, 15.532], [4.502, 6.409, 15.549], [6.564, 7.794, 15.598], [6.567, 5.021, 15.602], [2.427, 7.792, 15.632], [4.504, 0.867, 15.604], [2.43, 5.026, 15.655], [4.507, 3.638, 15.631], [0.341, 0.841, 15.64], [0.342, 3.656, 15.659], [2.429, 2.248, 15.707], [6.578, 2.255, 15.714], [0.337, 5.027, 17.606], [4.515, 5.03, 17.603], [2.412, 6.408, 17.594], [0.339, 7.785, 17.602], [6.579, 6.407, 17.592], [4.506, 7.781, 17.6], [2.432, 0.86, 17.619], [0.346, 2.25, 17.638], [6.568, 0.859, 17.614], [4.499, 2.249, 17.638], [2.427, 3.642, 17.631], [6.572, 3.639, 17.622], [0.349, 6.401, 19.582], [4.494, 6.406, 19.575], [2.426, 7.787, 19.592], [0.346, 0.86, 19.583], [6.58, 7.785, 19.594], [4.5, 0.863, 19.593], [2.425, 2.256, 19.609], [0.344, 3.64, 19.587], [6.578, 2.254, 19.605], [4.5, 3.64, 19.595], [2.43, 5.026, 19.597], [6.577, 5.03, 19.619], [0.33, 7.782, 21.553], [4.521, 7.787, 21.565], [2.426, 0.865, 21.557], [0.329, 2.249, 21.554], [6.574, 0.862, 21.578], [4.523, 2.253, 21.568], [2.431, 3.637, 21.57], [0.352, 5.019, 21.596], [6.576, 3.637, 21.576], [4.502, 5.018, 21.612], [2.432, 6.405, 21.58], [6.571, 6.402, 21.564]]}}, {"contact_face": "(100)", "contact_strains_percent": [-2.1, -2.1], "area_angstrom2": 69.1, "formula": "Al14As36Cr73In17", "electron_barrier_eV": 0.52, "hole_barrier_eV": 0.84, "interface_energy_J_per_m2": 1.66, "rough_electron_barriers_at_the_semiconductors_upper_and_lower_faces_from_the_field_in_its_middle_eV": [0.58, 0.45], "k_mesh": [4, 4, 1], "largest_force_eV_per_angstrom": 0.024, "relaxation_settled": true, "thickest_mixed_layer_angstrom": 0.0, "contact_atoms": 73, "contact_atoms_over_3.6_angstrom_from_the_semiconductors": 37, "structure_from_the_learned_potential": {"lattice_angstrom": [[8.311, 0.0, 0.0], [0.0, 8.311, 0.0], [-3.995, -3.444, 35.665]], "species": ["Cr", "Cr", "Cr", "Cr", "Cr", "Cr", "Cr", "Cr", "Cr", "Cr", "Cr", "Cr", "Cr", "Cr", "Cr", "Cr", "Cr", "Cr", "Cr", "Cr", "Cr", "Cr", "Cr", "As", "As", "As", "As", "In", "In", "In", "In", "In", "As", "As", "As", "As", "Al", "Al", "Al", "Al", "As", "As", "As", "As", "In", "In", "In", "In", "As", "As", "As", "As", "Al", "Al", "Al", "Al", "As", "As", "As", "As", "In", "In", "In", "In", "As", "As", "As", "As", "Al", "Al", "Al", "Al", "As", "As", "As", "As", "In", "In", "In", "In", "As", "As", "As", "As", "Al", "As", "Al", "As", "As", "As", "Cr", "Cr", "Cr", "Cr", "Cr", "Cr", "Cr", "Cr", "Cr", "Cr", "Cr", "Cr", "Cr", "Cr", "Cr", "Cr", "Cr", "Cr", "Cr", "Cr", "Cr", "Cr", "Cr", "Cr", "Cr", "Cr", "Cr", "Cr", "Cr", "Cr", "Cr", "Cr", "Cr", "Cr", "Cr", "Cr", "Cr", "Cr", "Cr", "Cr", "Cr", "Cr", "Cr", "Cr", "Cr", "Cr", "Cr", "Cr", "Cr", "Cr"], "cartesian_positions_angstrom": [[7.916, 1.847, -15.665], [5.146, 1.846, -15.642], [2.388, 7.388, -15.612], [2.381, 4.625, -15.625], [2.389, 1.843, -15.646], [7.932, 4.608, -15.626], [5.155, 7.382, -15.578], [5.146, 4.626, -15.593], [7.924, 7.385, -15.582], [1.008, 3.22, -14.278], [1.0, 0.492, -14.276], [3.738, 3.234, -14.244], [3.783, 0.446, -14.154], [6.516, 0.494, -14.142], [6.514, 3.237, -14.12], [1.008, 6.004, -14.083], [3.739, 6.023, -14.069], [6.58, 5.954, -14.067], [7.929, 1.885, -12.899], [5.146, 1.946, -12.873], [2.256, 7.398, -12.815], [2.342, 4.552, -12.77], [5.376, 7.245, -12.766], [2.352, 1.847, -12.616], [8.086, 4.423, -12.497], [7.968, 7.605, -12.518], [4.954, 4.582, -12.422], [3.914, 0.159, -10.866], [6.36, 2.173, -10.421], [2.105, 6.106, -10.31], [6.16, 6.37, -10.238], [2.17, 3.084, -10.124], [4.246, 2.073, -8.659], [0.078, 2.14, -8.721], [8.307, 6.238, -8.684], [4.129, 6.169, -8.502], [0.038, 0.022, -7.334], [-0.034, 4.174, -7.29], [4.162, 8.289, -7.224], [4.156, 4.133, -7.174], [6.278, 0.017, -5.934], [6.245, 4.145, -5.888], [2.072, 0.009, -5.915], [2.038, 4.143, -5.909], [6.233, 6.233, -4.298], [6.233, 2.078, -4.298], [2.078, 6.233, -4.298], [2.078, 2.078, -4.298], [0.0, 6.233, -2.695], [0.0, 2.078, -2.695], [4.156, 6.233, -2.695], [4.156, 2.078, -2.695], [0.0, 0.0, -1.348], [0.0, 4.156, -1.348], [4.156, 8.311, -1.348], [4.156, 4.156, -1.348], [6.233, 0.0, 0.0], [6.233, 4.156, 0.0], [2.078, 0.0, 0.0], [2.078, 4.156, 0.0], [6.233, 6.233, 1.603], [6.233, 2.078, 1.603], [2.078, 6.233, 1.603], [2.078, 2.078, 1.603], [0.0, 6.233, 3.206], [0.0, 2.078, 3.206], [4.156, 6.233, 3.206], [4.156, 2.078, 3.206], [0.0, 0.0, 4.554], [0.0, 4.156, 4.554], [4.156, 8.311, 4.554], [4.156, 4.156, 4.554], [6.195, -0.024, 5.924], [6.242, 4.119, 5.928], [2.105, 0.001, 5.9], [2.072, 4.232, 5.883], [2.192, 2.139, 7.427], [6.19, 2.033, 7.567], [6.097, 6.205, 7.541], [2.073, 6.283, 7.583], [0.125, 1.748, 8.955], [8.187, 6.461, 9.167], [4.141, 2.316, 9.213], [4.114, 5.817, 9.271], [8.171, 4.068, 9.471], [2.564, 8.158, 10.264], [3.972, 3.962, 11.179], [6.643, 0.985, 11.366], [6.604, 4.076, 11.418], [1.302, 3.96, 11.477], [0.972, 1.286, 11.464], [4.049, 1.285, 11.495], [1.084, 6.675, 11.535], [6.746, 6.688, 11.567], [3.947, 6.644, 11.565], [2.521, 8.119, 12.833], [8.116, 8.054, 12.872], [2.582, 2.512, 12.907], [8.036, 2.576, 12.914], [5.345, 2.561, 12.93], [2.582, 5.364, 12.947], [5.282, 8.046, 12.943], [8.085, 5.329, 12.957], [5.301, 5.355, 12.962], [3.934, 3.938, 14.332], [1.164, 1.18, 14.318], [3.932, 1.172, 14.334], [6.696, 1.169, 14.344], [1.171, 6.712, 14.35], [1.164, 3.936, 14.367], [6.694, 3.945, 14.377], [3.927, 6.72, 14.374], [6.697, 6.707, 14.379], [8.087, 5.323, 15.781], [8.087, 2.557, 15.776], [8.086, 8.099, 15.751], [5.314, 5.323, 15.785], [5.314, 2.555, 15.783], [5.308, 8.098, 15.767], [2.545, 5.327, 15.797], [2.544, 2.556, 15.766], [2.542, 8.104, 15.744], [6.699, 6.712, 17.198], [6.7, 3.937, 17.211], [6.7, 1.173, 17.189], [3.925, 6.712, 17.194], [3.926, 3.938, 17.212], [3.925, 1.176, 17.198], [1.158, 6.714, 17.192], [1.162, 3.937, 17.215], [1.158, 1.176, 17.202], [5.308, 8.103, 18.602], [5.312, 5.323, 18.604], [5.313, 2.557, 18.665], [2.54, 8.1, 18.644], [2.539, 5.326, 18.663], [2.543, 2.555, 18.665], [8.084, 8.101, 18.601], [8.089, 5.32, 18.636], [8.084, 2.559, 18.678]]}, "structure_relaxed_in_r2scan": {"lattice_angstrom": [[8.311, 0.0, 0.0], [0.0, 8.311, 0.0], [-4.005, -3.414, 35.754]], "species": ["Cr", "Cr", "Cr", "Cr", "Cr", "Cr", "Cr", "Cr", "Cr", "Cr", "Cr", "Cr", "Cr", "Cr", "Cr", "Cr", "Cr", "Cr", "Cr", "Cr", "Cr", "Cr", "Cr", "As", "As", "As", "As", "In", "In", "In", "In", "In", "As", "As", "As", "As", "Al", "Al", "Al", "Al", "As", "As", "As", "As", "In", "In", "In", "In", "As", "As", "As", "As", "Al", "Al", "Al", "Al", "As", "As", "As", "As", "In", "In", "In", "In", "As", "As", "As", "As", "Al", "Al", "Al", "Al", "As", "As", "As", "As", "In", "In", "In", "In", "As", "As", "As", "As", "Al", "As", "Al", "As", "As", "As", "Cr", "Cr", "Cr", "Cr", "Cr", "Cr", "Cr", "Cr", "Cr", "Cr", "Cr", "Cr", "Cr", "Cr", "Cr", "Cr", "Cr", "Cr", "Cr", "Cr", "Cr", "Cr", "Cr", "Cr", "Cr", "Cr", "Cr", "Cr", "Cr", "Cr", "Cr", "Cr", "Cr", "Cr", "Cr", "Cr", "Cr", "Cr", "Cr", "Cr", "Cr", "Cr", "Cr", "Cr", "Cr", "Cr", "Cr", "Cr", "Cr", "Cr"], "cartesian_positions_angstrom": [[7.915, 1.852, -15.712], [5.143, 1.851, -15.689], [2.385, 7.38, -15.648], [2.379, 4.621, -15.675], [2.395, 1.836, -15.659], [7.928, 4.61, -15.655], [5.15, 7.382, -15.639], [5.142, 4.628, -15.625], [7.921, 7.385, -15.628], [1.012, 3.222, -14.305], [1.016, 0.474, -14.308], [3.755, 3.232, -14.29], [3.807, 0.419, -14.2], [6.514, 0.492, -14.167], [6.525, 3.239, -14.162], [1.011, 5.996, -14.157], [3.745, 6.025, -14.103], [6.604, 5.924, -14.136], [7.836, 1.864, -12.907], [5.204, 1.91, -12.876], [2.273, 7.372, -12.801], [2.337, 4.579, -12.771], [5.323, 7.267, -12.789], [2.377, 1.853, -12.692], [8.091, 4.413, -12.566], [7.955, 7.555, -12.614], [4.971, 4.586, -12.531], [3.915, 0.209, -10.892], [6.379, 2.179, -10.413], [2.102, 6.099, -10.338], [6.134, 6.371, -10.272], [2.174, 3.093, -10.137], [4.26, 2.092, -8.646], [0.093, 2.13, -8.707], [8.291, 6.235, -8.71], [4.114, 6.164, -8.513], [0.036, 0.006, -7.341], [-0.05, 4.179, -7.3], [4.164, 8.286, -7.233], [4.141, 4.142, -7.158], [6.276, 0.014, -5.93], [6.238, 4.148, -5.88], [2.073, 0.006, -5.913], [2.021, 4.147, -5.899], [6.233, 6.233, -4.298], [6.233, 2.078, -4.298], [2.078, 6.233, -4.298], [2.078, 2.078, -4.298], [0.0, 6.233, -2.695], [0.0, 2.078, -2.695], [4.156, 6.233, -2.695], [4.156, 2.078, -2.695], [0.0, 0.0, -1.348], [0.0, 4.156, -1.348], [4.156, 8.311, -1.348], [4.156, 4.156, -1.348], [6.233, 0.0, 0.0], [6.233, 4.156, 0.0], [2.078, 0.0, 0.0], [2.078, 4.156, 0.0], [6.233, 6.233, 1.603], [6.233, 2.078, 1.603], [2.078, 6.233, 1.603], [2.078, 2.078, 1.603], [0.0, 6.233, 3.206], [0.0, 2.078, 3.206], [4.156, 6.233, 3.206], [4.156, 2.078, 3.206], [0.0, 0.0, 4.554], [0.0, 4.156, 4.554], [4.156, 8.311, 4.554], [4.156, 4.156, 4.554], [6.197, -0.022, 5.93], [6.243, 4.108, 5.928], [2.105, 0.0, 5.901], [2.076, 4.233, 5.887], [2.194, 2.138, 7.432], [6.201, 2.027, 7.583], [6.144, 6.196, 7.534], [2.123, 6.276, 7.594], [0.123, 1.766, 8.96], [8.224, 6.439, 9.162], [4.144, 2.325, 9.212], [4.162, 5.848, 9.279], [8.182, 4.066, 9.534], [2.542, 8.178, 10.284], [3.952, 4.01, 11.207], [6.643, 1.014, 11.439], [6.593, 4.111, 11.472], [1.297, 4.003, 11.536], [0.965, 1.304, 11.509], [4.028, 1.308, 11.488], [1.063, 6.724, 11.56], [6.708, 6.656, 11.547], [3.945, 6.723, 11.574], [2.511, 8.144, 12.87], [8.108, 8.095, 12.926], [2.564, 2.526, 12.93], [8.04, 2.606, 12.976], [5.33, 2.599, 12.966], [2.563, 5.414, 13.002], [5.254, 8.094, 12.997], [8.073, 5.386, 12.989], [5.296, 5.401, 12.999], [3.926, 3.97, 14.391], [1.157, 1.207, 14.378], [3.912, 1.202, 14.386], [6.683, 1.206, 14.345], [1.163, 6.751, 14.406], [1.158, 3.969, 14.385], [6.689, 3.989, 14.418], [3.911, 6.755, 14.416], [6.686, 6.742, 14.429], [8.08, 5.35, 15.839], [8.082, 2.585, 15.836], [8.077, 8.127, 15.808], [5.303, 5.353, 15.827], [5.298, 2.585, 15.831], [5.294, 8.13, 15.836], [2.534, 5.362, 15.856], [2.531, 2.593, 15.805], [2.53, 8.14, 15.803], [6.69, 6.748, 17.265], [6.692, 3.978, 17.257], [6.692, 1.211, 17.224], [3.915, 6.746, 17.234], [3.918, 3.969, 17.258], [3.917, 1.205, 17.254], [1.149, 6.746, 17.239], [1.152, 3.969, 17.242], [1.151, 1.208, 17.255], [5.303, 8.133, 18.668], [5.306, 5.353, 18.651], [5.312, 2.586, 18.694], [2.535, 8.126, 18.679], [2.534, 5.352, 18.716], [2.534, 2.583, 18.668], [8.076, 8.132, 18.655], [8.082, 5.348, 18.684], [8.077, 2.587, 18.722]]}}], "notes_on_the_results": {"notes": ["in cells 1, 3 and 4 the two interfaces together are rich in the semiconductor's anions, as the search could choose among a face's endings and add atoms; a real contact with fewer to draw on could have another barrier", "in 1 of its 4 cells the two crystals have mixed, so the interface isn't abrupt: the barrier there is that of the mixed layer found, and not of the contact's own crystal and face, and the interface energy includes the heat of that reaction, as far as this thin cell and short search let it go", "the search could add or remove atoms at the chemical potentials given, as if from a reservoir, and the interface energy includes what that gained; had the two crystals been their only source, with pure elements left over or the alloy's proportions shifted, the same cells would give 1.84 J/m², or less if those elements reacted in turn", "along (001) this ordered alloy is a stack of pure planes, and the search tried only three of each face's four endings, so which parent compound's layer meets the contact, and a surplus of up to a plane, may come from that limit or from only a slight preference"]}, "run_times": ["structure search with the learned potential PET-MAD, 7 runs (104 to 225 atoms): 449 to 651 s each on 16 vCPUs (AMD EPYC, Intel Xeon).", "r²SCAN relaxation in our DFT code (225 atoms): 356 s on 60 vCPUs (AMD EPYC).", "r²SCAN single point in our DFT code (225 atoms): 476 s on 60 vCPUs (AMD EPYC).", "r²SCAN relaxation in our DFT code, 3 runs (104 to 153 atoms): 282 to 663 s each on 16 vCPUs (Intel Xeon).", "r²SCAN single point in our DFT code, 2 runs (104 to 140 atoms): 296 to 340 s each on 16 vCPUs (AMD EPYC, Intel Xeon).", "r²SCAN single point in our DFT code (153 atoms): 284 s on 60 vCPUs (AMD EPYC)."]}